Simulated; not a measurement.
{"material": "amorphous GaNdO₃ on 4H-SiC", "family": "amorphous insulators on GaN and silicon carbide", "design": {"channel": "4H-SiC", "host": "Nd", "guest": "Ga", "share": 0.5, "nitrogen": 0}, "what": "one periodic stack of amorphous GaNdO₃ and 4H-SiC(0001), with two interfaces", "formula": "Ga20Nd20C120H24O72Si120", "method": "Quenched from the melt with the learned potential PET-MAD, and partly relaxed in r²SCAN (our DFT code) with the channel's inner planes held. The barriers use this stack's line-up, HSE06 edges for the channel, and dielectric-dependent PBE0 edges for the vibrating glass. The channel is two mirrored halves, whose backs are capped with hydrogen and face each other across a gap.", "check_against_measurements": {"summary": "Barriers for holes were compared with 18 photoemission values from three groups, mostly of simple oxides on GaN. A change of insulator within one group's values was 0.63 eV off, against 1.03 eV for predicting no change, but among the metal oxides alone it was hardly better than predicting no change. Barriers for electrons failed the same check (1.6 eV off, no better than no change), and oxynitrides, the interface's own dipole and the other properties are unchecked.", "properties": {"barrier for holes": {"bar": "missed, with an error in a change of 0.63 eV, where 0.5 was allowed and predicting no change gives 1.03", "least_change_taken_as_resolved": "0.65 eV"}}, "failed": {"barrier for electrons": "an error in a change of 1.63 eV, against a bar of 0.50 and 1.60 for predicting no change"}}, "known_limit": "Against 12 measured cases on GaN and SiC, ten of this method's conduction edges were within about 0.8 eV, as often high as low. MgO's was about 3 eV too low, and that of an oxide of Al and Ti 1.5 eV too high. So a change in the barrier for electrons between insulators was no better than predicting none. Where our DFT code holds a lanthanide's 4f shell in the core, it uses pslibrary's PAW files with an added f projector. That projector was set by agreement with VASP, so a repeat in VASP isn't wholly independent.", "caveats": ["The learned potential treated Nd as La. DFT has Nd with its 4f shell in the core, so the edges leave out any 4f levels.", "By our own rule, a cell is partly crystallised if its cations' strongest Bragg peak is over half a perfect crystal's. Glassy ones have 0.15 to 0.4 of it, and some lie between.", "The hybrid's gaps of these glasses can miss those of real films by about 2 eV either way. Silica's is 9.9 eV against a measured 8.9 (Afanas'ev and Stesmans, 2000), and MgO's barriers on GaN are 2.3 eV for holes and 0.1 for electrons, against a measured 1.2 and 2.8 (Supardan and colleagues, 2019)."], "quench_ps": 13.8, "partly_crystallised": false, "strongest_bragg_peak_of_the_cations": 0.297, "barriers_ev": {"electrons": 0.131, "holes": 1.896}, "r2scan_gap_at_one_k_point_ev": 2.196, "largest_force_left_ev_angstrom": 0.033, "structure_from_learned_potential": {"lattice_angstrom": [[9.228, 5.328, 0.0], [-9.228, 5.328, 0.0], [0.0, 0.0, 46.021]], "sites_fractional": [["Si", 0.9975, 0.4967, 0.5938], ["Si", 0.1638, 0.8319, 0.596], ["Si", 0.9974, 0.0009, 0.5958], ["Si", 0.166, 0.3348, 0.5958], ["Si", 0.3319, 0.665, 0.596], ["Si", 0.3311, 0.1662, 0.5953], ["Si", 0.5017, 0.5011, 0.5956], ["Si", 0.6625, 0.8307, 0.5944], ["Si", 0.4974, 0.9994, 0.5953], ["Si", 0.663, 0.3305, 0.5944], ["Si", 0.8313, 0.6674, 0.5942], ["Si", 0.8277, 0.1622, 0.594], ["C", 0.1647, 0.665, 0.5827], ["C", 0.3305, 0.9991, 0.582], ["C", 0.1651, 0.1676, 0.5822], ["C", 0.3335, 0.4997, 0.5824], ["C", 0.4969, 0.8323, 0.5816], ["C", 0.4976, 0.3324, 0.582], ["C", 0.6657, 0.6666, 0.5812], ["C", 0.8301, 0.9967, 0.5817], ["C", 0.6629, 0.1652, 0.5813], ["C", 0.8316, 0.4993, 0.5816], ["C", 0.9984, 0.8336, 0.5819], ["C", 0.998, 0.3311, 0.5813], ["Si", 0.1666, 0.6667, 0.5409], ["Si", 0.3327, 0.9998, 0.5409], ["Si", 0.1664, 0.1669, 0.5409], ["Si", 0.3334, 0.4999, 0.541], ["Si", 0.4993, 0.8331, 0.5406], ["Si", 0.4991, 0.3329, 0.5407], ["Si", 0.6665, 0.6668, 0.5403], ["Si", 0.8329, 0.9991, 0.5406], ["Si", 0.6657, 0.1662, 0.5404], ["Si", 0.8331, 0.4999, 0.5403], ["Si", 0.9998, 0.8337, 0.5408], ["Si", 1.0, 0.333, 0.5404], ["C", 0.1667, 0.5, 0.5272], ["C", 0.3333, 0.8333, 0.5272], ["C", 0.1667, 1.0, 0.5272], ["C", 0.3333, 0.3333, 0.5272], ["C", 0.5, 0.6667, 0.5272], ["C", 0.5, 0.1667, 0.5272], ["C", 0.6667, 0.5, 0.5272], ["C", 0.8333, 0.8333, 0.5272], ["C", 0.6667, 1.0, 0.5272], ["C", 0.8333, 0.3333, 0.5272], ["C", 0.0, 0.6667, 0.5272], ["C", 0.0, 0.1667, 0.5272], ["Si", 0.1667, 0.5, 0.486], ["Si", 0.3333, 0.8333, 0.486], ["Si", 0.1667, 1.0, 0.486], ["Si", 0.3333, 0.3333, 0.486], ["Si", 0.5, 0.6667, 0.486], ["Si", 0.5, 0.1667, 0.486], ["Si", 0.6667, 0.5, 0.486], ["Si", 0.8333, 0.8333, 0.486], ["Si", 0.6667, 1.0, 0.486], ["Si", 0.8333, 0.3333, 0.486], ["Si", 0.0, 0.6667, 0.486], ["Si", 0.0, 0.1667, 0.486], ["C", 0.1667, 0.6667, 0.4723], ["C", 0.3333, 0.0, 0.4723], ["C", 0.1667, 0.1667, 0.4723], ["C", 0.3333, 0.5, 0.4723], ["C", 0.5, 0.8333, 0.4723], ["C", 0.5, 0.3333, 0.4723], ["C", 0.6667, 0.6667, 0.4723], ["C", 0.8333, 0.0, 0.4723], ["C", 0.6667, 0.1667, 0.4723], ["C", 0.8333, 0.5, 0.4723], ["C", 0.0, 0.8333, 0.4723], ["C", 0.0, 0.3333, 0.4723], ["Si", 0.1667, 0.6667, 0.4313], ["Si", 0.3333, 0.0, 0.4313], ["Si", 0.1667, 0.1667, 0.4313], ["Si", 0.3333, 0.5, 0.4313], ["Si", 0.5, 0.8333, 0.4313], ["Si", 0.5, 0.3333, 0.4313], ["Si", 0.6667, 0.6667, 0.4313], ["Si", 0.8333, 0.0, 0.4313], ["Si", 0.6667, 0.1667, 0.4313], ["Si", 0.8333, 0.5, 0.4313], ["Si", 0.0, 0.8333, 0.4313], ["Si", 0.0, 0.3333, 0.4313], ["C", 1.0, 0.5, 0.4178], ["C", 0.1667, 0.8333, 0.4178], ["C", 0.0, 0.0, 0.4178], ["C", 0.1667, 0.3333, 0.4178], ["C", 0.3333, 0.6667, 0.4178], ["C", 0.3333, 0.1667, 0.4178], ["C", 0.5, 0.5, 0.4178], ["C", 0.6667, 0.8333, 0.4178], ["C", 0.5, 1.0, 0.4178], ["C", 0.6667, 0.3333, 0.4178], ["C", 0.8333, 0.6667, 0.4178], ["C", 0.8333, 0.1667, 0.4178], ["Si", 1.0, 0.5, 0.3766], ["Si", 0.1667, 0.8333, 0.3766], ["Si", 0.0, 0.0, 0.3766], ["Si", 0.1667, 0.3333, 0.3766], ["Si", 0.3333, 0.6667, 0.3766], ["Si", 0.3333, 0.1667, 0.3766], ["Si", 0.5, 0.5, 0.3766], ["Si", 0.6667, 0.8333, 0.3766], ["Si", 0.5, 1.0, 0.3766], ["Si", 0.6667, 0.3333, 0.3766], ["Si", 0.8333, 0.6667, 0.3766], ["Si", 0.8333, 0.1667, 0.3766], ["C", 0.1667, 0.6667, 0.3629], ["C", 0.3333, 0.0, 0.3629], ["C", 0.1667, 0.1667, 0.3629], ["C", 0.3333, 0.5, 0.3629], ["C", 0.5, 0.8333, 0.3629], ["C", 0.5, 0.3333, 0.3629], ["C", 0.6667, 0.6667, 0.3629], ["C", 0.8333, 0.0, 0.3629], ["C", 0.6667, 0.1667, 0.3629], ["C", 0.8333, 0.5, 0.3629], ["C", 0.0, 0.8333, 0.3629], ["C", 0.0, 0.3333, 0.3629], ["H", 0.1667, 0.6667, 0.3397], ["H", 0.3333, 0.0, 0.3397], ["H", 0.1667, 0.1667, 0.3397], ["H", 0.3333, 0.5, 0.3397], ["H", 0.5, 0.8333, 0.3397], ["H", 0.5, 0.3333, 0.3397], ["H", 0.6667, 0.6667, 0.3397], ["H", 0.8333, 0.0, 0.3397], ["H", 0.6667, 0.1667, 0.3397], ["H", 0.8333, 0.5, 0.3397], ["H", 0.0, 0.8333, 0.3397], ["H", 0.0, 0.3333, 0.3397], ["Si", 0.9983, 0.4998, 0.001], ["Si", 0.1661, 0.8395, 0.0009], ["Si", 0.0014, 0.0022, 0.9985], ["Si", 0.1648, 0.333, 0.9982], ["Si", 0.337, 0.6677, 0.9996], ["Si", 0.3347, 0.1684, 0.0001], ["Si", 0.4974, 0.4972, 0.0001], ["Si", 0.6655, 0.8315, 0.9999], ["Si", 0.4986, 0.9999, 0.9992], ["Si", 0.6642, 0.3356, 0.0014], ["Si", 0.83, 0.6657, 0.9979], ["Si", 0.8331, 0.1664, 0.0011], ["C", 0.1676, 0.6686, 0.0124], ["C", 0.3347, 0.0019, 0.0141], ["C", 0.1661, 0.1674, 0.0131], ["C", 0.3319, 0.4992, 0.013], ["C", 0.5011, 0.8346, 0.0135], ["C", 0.4992, 0.3337, 0.0143], ["C", 0.6652, 0.6654, 0.013], ["C", 0.8333, 0.999, 0.0127], ["C", 0.6654, 0.1677, 0.0133], ["C", 0.8325, 0.502, 0.0137], ["C", 0.9953, 0.8328, 0.0128], ["C", 0.9999, 0.3339, 0.0139], ["Si", 0.1671, 0.6671, 0.0544], ["Si", 0.3338, 0.0005, 0.0548], ["Si", 0.1663, 0.1667, 0.0543], ["Si", 0.3329, 0.4996, 0.0544], ["Si", 0.5001, 0.8335, 0.0546], ["Si", 0.4997, 0.3333, 0.0551], ["Si", 0.6666, 0.6665, 0.0544], ["Si", 0.8337, 0.9997, 0.0545], ["Si", 0.6662, 0.1668, 0.0547], ["Si", 0.8332, 0.5008, 0.0548], ["Si", 0.9986, 0.8332, 0.0543], ["Si", 0.0003, 0.3334, 0.0548], ["C", 0.1667, 0.5, 0.0683], ["C", 0.3333, 0.8333, 0.0683], ["C", 0.1667, 1.0, 0.0683], ["C", 0.3333, 0.3333, 0.0683], ["C", 0.5, 0.6667, 0.0683], ["C", 0.5, 0.1667, 0.0683], ["C", 0.6667, 0.5, 0.0683], ["C", 0.8333, 0.8333, 0.0683], ["C", 0.6667, 1.0, 0.0683], ["C", 0.8333, 0.3333, 0.0683], ["C", 0.0, 0.6667, 0.0683], ["C", 0.0, 0.1667, 0.0683], ["Si", 0.1667, 0.5, 0.1094], ["Si", 0.3333, 0.8333, 0.1094], ["Si", 0.1667, 1.0, 0.1094], ["Si", 0.3333, 0.3333, 0.1094], ["Si", 0.5, 0.6667, 0.1094], ["Si", 0.5, 0.1667, 0.1094], ["Si", 0.6667, 0.5, 0.1094], ["Si", 0.8333, 0.8333, 0.1094], ["Si", 0.6667, 1.0, 0.1094], ["Si", 0.8333, 0.3333, 0.1094], ["Si", 0.0, 0.6667, 0.1094], ["Si", 0.0, 0.1667, 0.1094], ["C", 0.1667, 0.6667, 0.1231], ["C", 0.3333, 0.0, 0.1231], ["C", 0.1667, 0.1667, 0.1231], ["C", 0.3333, 0.5, 0.1231], ["C", 0.5, 0.8333, 0.1231], ["C", 0.5, 0.3333, 0.1231], ["C", 0.6667, 0.6667, 0.1231], ["C", 0.8333, 0.0, 0.1231], ["C", 0.6667, 0.1667, 0.1231], ["C", 0.8333, 0.5, 0.1231], ["C", 0.0, 0.8333, 0.1231], ["C", 0.0, 0.3333, 0.1231], ["Si", 0.1667, 0.6667, 0.1641], ["Si", 0.3333, 0.0, 0.1641], ["Si", 0.1667, 0.1667, 0.1641], ["Si", 0.3333, 0.5, 0.1641], ["Si", 0.5, 0.8333, 0.1641], ["Si", 0.5, 0.3333, 0.1641], ["Si", 0.6667, 0.6667, 0.1641], ["Si", 0.8333, 0.0, 0.1641], ["Si", 0.6667, 0.1667, 0.1641], ["Si", 0.8333, 0.5, 0.1641], ["Si", 0.0, 0.8333, 0.1641], ["Si", 0.0, 0.3333, 0.1641], ["C", 1.0, 0.5, 0.1777], ["C", 0.1667, 0.8333, 0.1777], ["C", 0.0, 0.0, 0.1777], ["C", 0.1667, 0.3333, 0.1777], ["C", 0.3333, 0.6667, 0.1777], ["C", 0.3333, 0.1667, 0.1777], ["C", 0.5, 0.5, 0.1777], ["C", 0.6667, 0.8333, 0.1777], ["C", 0.5, 1.0, 0.1777], ["C", 0.6667, 0.3333, 0.1777], ["C", 0.8333, 0.6667, 0.1777], ["C", 0.8333, 0.1667, 0.1777], ["Si", 1.0, 0.5, 0.2188], ["Si", 0.1667, 0.8333, 0.2188], ["Si", 0.0, 0.0, 0.2188], ["Si", 0.1667, 0.3333, 0.2188], ["Si", 0.3333, 0.6667, 0.2188], ["Si", 0.3333, 0.1667, 0.2188], ["Si", 0.5, 0.5, 0.2188], ["Si", 0.6667, 0.8333, 0.2188], ["Si", 0.5, 1.0, 0.2188], ["Si", 0.6667, 0.3333, 0.2188], ["Si", 0.8333, 0.6667, 0.2188], ["Si", 0.8333, 0.1667, 0.2188], ["C", 0.1667, 0.6667, 0.2325], ["C", 0.3333, 0.0, 0.2325], ["C", 0.1667, 0.1667, 0.2325], ["C", 0.3333, 0.5, 0.2325], ["C", 0.5, 0.8333, 0.2325], ["C", 0.5, 0.3333, 0.2325], ["C", 0.6667, 0.6667, 0.2325], ["C", 0.8333, 0.0, 0.2325], ["C", 0.6667, 0.1667, 0.2325], ["C", 0.8333, 0.5, 0.2325], ["C", 0.0, 0.8333, 0.2325], ["C", 0.0, 0.3333, 0.2325], ["H", 0.1667, 0.6667, 0.2558], ["H", 0.3333, 0.0, 0.2558], ["H", 0.1667, 0.1667, 0.2558], ["H", 0.3333, 0.5, 0.2558], ["H", 0.5, 0.8333, 0.2558], ["H", 0.5, 0.3333, 0.2558], ["H", 0.6667, 0.6667, 0.2558], ["H", 0.8333, 0.0, 0.2558], ["H", 0.6667, 0.1667, 0.2558], ["H", 0.8333, 0.5, 0.2558], ["H", 0.0, 0.8333, 0.2558], ["H", 0.0, 0.3333, 0.2558], ["O", 0.8262, 0.1593, 0.629], ["O", 0.6285, 0.402, 0.9065], ["O", 0.3739, 0.3233, 0.7579], ["O", 0.983, 0.4809, 0.6309], ["O", 0.9782, 0.3154, 0.811], ["O", 0.143, 0.56, 0.8511], ["Nd", 0.4996, 0.3272, 0.6696], ["Ga", 0.6795, 0.279, 0.8903], ["O", 0.3937, 0.5354, 0.8], ["O", 0.9157, 0.989, 0.8013], ["O", 0.7208, 0.2683, 0.7723], ["O", 0.8141, 0.6556, 0.9616], ["Ga", 0.0243, 0.8295, 0.8956], ["O", 0.5382, 0.5527, 0.6851], ["O", 0.3505, 0.6752, 0.9638], ["O", 0.6135, 0.7501, 0.8546], ["O", 0.6097, 0.6219, 0.9152], ["Ga", 0.5179, 0.8637, 0.9419], ["O", 0.5268, 0.139, 0.8707], ["Nd", 0.6662, 0.7094, 0.7279], ["Nd", 0.6215, 0.5417, 0.8622], ["O", 0.9991, 0.6462, 0.8927], ["O", 0.3391, 0.6715, 0.6317], ["Ga", 0.7287, 0.8063, 0.927], ["Nd", 0.296, 0.1397, 0.8732], ["Ga", 0.8594, 0.2261, 0.8424], ["O", 0.2026, 0.9337, 0.9128], ["Nd", 0.8551, 0.9134, 0.8466], ["O", 0.6462, 0.817, 0.6307], ["O", 0.9085, 0.849, 0.7306], ["Ga", 0.6671, 0.6784, 0.6549], ["O", 0.0097, 0.0095, 0.9624], ["O", 0.1105, 0.8778, 0.7895], ["O", 0.2294, 0.8604, 0.7286], ["O", 0.5476, 0.8137, 0.7585], ["O", 0.3134, 0.5451, 0.738], ["O", 0.3268, 0.1624, 0.6315], ["O", 0.5298, 0.1851, 0.7052], ["O", 0.8432, 0.6648, 0.8325], ["Nd", 0.9492, 0.0482, 0.6986], ["Nd", 0.854, 0.136, 0.7757], ["Ga", 0.2405, 0.8542, 0.7686], ["O", 0.147, 0.9928, 0.6857], ["O", 0.6709, 0.3478, 0.9647], ["Nd", 0.204, 0.3862, 0.8352], ["O", 0.8936, 0.8842, 0.9048], ["Ga", 0.8304, 0.4975, 0.6461], ["O", 0.8193, 0.2828, 0.9134], ["O", 0.0966, 0.1315, 0.7552], ["O", 0.6967, 0.0659, 0.828], ["O", 0.4971, 0.4843, 0.9645], ["Ga", 0.9796, 0.3053, 0.6465], ["Nd", 0.9622, 0.1554, 0.9211], ["O", 0.8198, 0.6548, 0.6307], ["Nd", 0.5066, 0.8845, 0.8683], ["Ga", 0.2116, 0.3341, 0.7423], ["O", 0.1274, 0.5863, 0.7011], ["Ga", 0.1052, 0.0516, 0.7922], ["O", 0.7619, 0.0707, 0.7243], ["O", 0.3877, 0.7687, 0.911], ["O", 0.3541, 0.9097, 0.8337], ["O", 0.4997, 0.9955, 0.9636], ["O", 0.1605, 0.3349, 0.9629], ["Nd", 0.109, 0.7477, 0.8343], ["O", 0.1585, 0.3478, 0.6316], ["Ga", 0.823, 0.3288, 0.9511], ["O", 0.7854, 0.4845, 0.6836], ["Nd", 0.5217, 0.134, 0.811], ["O", 0.1643, 0.8577, 0.9658], ["Nd", 0.5094, 0.9544, 0.7233], ["O", 0.3409, 0.172, 0.9649], ["O", 0.2187, 0.6717, 0.776], ["O", 0.1122, 0.4435, 0.9083], ["Nd", 0.285, 0.5238, 0.6814], ["O", 0.9653, 0.1723, 0.8659], ["Ga", 0.1182, 0.5501, 0.7411], ["O", 0.6669, 0.3389, 0.6303], ["O", 0.0801, 0.9208, 0.8596], ["O", 0.0388, 0.3492, 0.7463], ["O", 0.9858, 0.4928, 0.9649], ["O", 0.1592, 0.8369, 0.6315], ["Nd", 0.0056, 0.7357, 0.7036], ["O", 0.5, 0.9961, 0.6308], ["Ga", 0.1612, 0.9972, 0.6469], ["Nd", 0.8102, 0.3238, 0.7184], ["O", 0.0063, 0.0068, 0.6312], ["O", 0.6577, 0.8279, 0.9636], ["O", 0.4148, 0.0257, 0.7673], ["O", 0.7996, 0.8052, 0.6805], ["O", 0.1937, 0.1813, 0.9147], ["Ga", 0.0085, 0.4796, 0.881], ["O", 0.231, 0.1746, 0.82], ["O", 0.5183, 0.5101, 0.6309], ["O", 0.5704, 0.3838, 0.8153], ["O", 0.8281, 0.3685, 0.8603], ["O", 0.8345, 0.1733, 0.9654], ["Nd", 0.1681, 0.6905, 0.9344], ["O", 0.241, 0.2891, 0.7032], ["O", 0.6772, 0.9428, 0.9136], ["O", 0.4789, 0.7939, 0.6855], ["O", 0.6597, 0.5612, 0.7653], ["Ga", 0.6533, 0.5033, 0.9419], ["Nd", 0.8142, 0.5109, 0.7901], ["Ga", 0.3885, 0.6559, 0.7725], ["O", 0.9424, 0.557, 0.7446], ["Ga", 0.4938, 0.8408, 0.6479], ["O", 0.3665, 0.3919, 0.8712], ["Nd", 0.3289, 0.4503, 0.9248], ["Ga", 0.4913, 0.4419, 0.786], ["O", 0.9616, 0.2815, 0.6844], ["Nd", 0.2986, 0.115, 0.7292], ["Ga", 0.1864, 0.0389, 0.9444]]}, "structure_after_r2scan": {"lattice_angstrom": [[9.228, 5.328, 0.0], [-9.228, 5.328, 0.0], [0.0, 0.0, 46.021]], "sites_fractional": [["Si", 0.9991, 0.497, 0.5946], ["Si", 0.1649, 0.8325, 0.5966], ["Si", 0.9995, 0.0018, 0.5964], ["Si", 0.169, 0.336, 0.5958], ["Si", 0.3326, 0.6648, 0.5966], ["Si", 0.3325, 0.1669, 0.596], ["Si", 0.5018, 0.5017, 0.5964], ["Si", 0.6631, 0.8316, 0.5947], ["Si", 0.4981, 0.9999, 0.5959], ["Si", 0.6646, 0.3324, 0.5958], ["Si", 0.8321, 0.6687, 0.595], ["Si", 0.829, 0.1634, 0.595], ["C", 0.1657, 0.6655, 0.5831], ["C", 0.3316, 0.9997, 0.5824], ["C", 0.1667, 0.1682, 0.5824], ["C", 0.3349, 0.5008, 0.5824], ["C", 0.4974, 0.8327, 0.5818], ["C", 0.499, 0.3331, 0.5826], ["C", 0.6666, 0.6672, 0.5816], ["C", 0.8314, 0.998, 0.5823], ["C", 0.6643, 0.1667, 0.582], ["C", 0.8329, 0.5005, 0.5824], ["C", 0.9991, 0.8339, 0.5823], ["C", 0.9993, 0.3316, 0.5817], ["Si", 0.1667, 0.6666, 0.5412], ["Si", 0.3329, 0.9999, 0.5412], ["Si", 0.1668, 0.167, 0.5411], ["Si", 0.3338, 0.5001, 0.5411], ["Si", 0.4993, 0.833, 0.5409], ["Si", 0.4994, 0.3329, 0.5411], ["Si", 0.6666, 0.6669, 0.5407], ["Si", 0.8331, 0.9994, 0.5409], ["Si", 0.6658, 0.1666, 0.5409], ["Si", 0.8333, 0.5001, 0.5408], ["Si", 0.9998, 0.8336, 0.5411], ["Si", 0.0001, 0.3329, 0.5407], ["C", 0.1667, 0.5, 0.5272], ["C", 0.3333, 0.8333, 0.5272], ["C", 0.1667, 1.0, 0.5272], ["C", 0.3333, 0.3333, 0.5272], ["C", 0.5, 0.6667, 0.5272], ["C", 0.5, 0.1667, 0.5272], ["C", 0.6667, 0.5, 0.5272], ["C", 0.8333, 0.8333, 0.5272], ["C", 0.6667, 1.0, 0.5272], ["C", 0.8333, 0.3333, 0.5272], ["C", 0.0, 0.6667, 0.5272], ["C", 0.0, 0.1667, 0.5272], ["Si", 0.1667, 0.5, 0.486], ["Si", 0.3333, 0.8333, 0.486], ["Si", 0.1667, 1.0, 0.486], ["Si", 0.3333, 0.3333, 0.486], ["Si", 0.5, 0.6667, 0.486], ["Si", 0.5, 0.1667, 0.486], ["Si", 0.6667, 0.5, 0.486], ["Si", 0.8333, 0.8333, 0.486], ["Si", 0.6667, 1.0, 0.486], ["Si", 0.8333, 0.3333, 0.486], ["Si", 0.0, 0.6667, 0.486], ["Si", 0.0, 0.1667, 0.486], ["C", 0.1667, 0.6667, 0.4723], ["C", 0.3333, 0.0, 0.4723], ["C", 0.1667, 0.1667, 0.4723], ["C", 0.3333, 0.5, 0.4723], ["C", 0.5, 0.8333, 0.4723], ["C", 0.5, 0.3333, 0.4723], ["C", 0.6667, 0.6667, 0.4723], ["C", 0.8333, 0.0, 0.4723], ["C", 0.6667, 0.1667, 0.4723], ["C", 0.8333, 0.5, 0.4723], ["C", 0.0, 0.8333, 0.4723], ["C", 0.0, 0.3333, 0.4723], ["Si", 0.1667, 0.6667, 0.4313], ["Si", 0.3333, 0.0, 0.4313], ["Si", 0.1667, 0.1667, 0.4313], ["Si", 0.3333, 0.5, 0.4313], ["Si", 0.5, 0.8333, 0.4313], ["Si", 0.5, 0.3333, 0.4313], ["Si", 0.6667, 0.6667, 0.4313], ["Si", 0.8333, 0.0, 0.4313], ["Si", 0.6667, 0.1667, 0.4313], ["Si", 0.8333, 0.5, 0.4313], ["Si", 0.0, 0.8333, 0.4313], ["Si", 0.0, 0.3333, 0.4313], ["C", 1.0, 0.5, 0.4178], ["C", 0.1667, 0.8333, 0.4178], ["C", 0.0, 0.0, 0.4178], ["C", 0.1667, 0.3333, 0.4178], ["C", 0.3333, 0.6667, 0.4178], ["C", 0.3333, 0.1667, 0.4178], ["C", 0.5, 0.5, 0.4178], ["C", 0.6667, 0.8333, 0.4178], ["C", 0.5, 1.0, 0.4178], ["C", 0.6667, 0.3333, 0.4178], ["C", 0.8333, 0.6667, 0.4178], ["C", 0.8333, 0.1667, 0.4178], ["Si", 1.0, 0.5, 0.3766], ["Si", 0.1667, 0.8333, 0.3766], ["Si", 0.0, 0.0, 0.3766], ["Si", 0.1667, 0.3333, 0.3766], ["Si", 0.3333, 0.6667, 0.3766], ["Si", 0.3333, 0.1667, 0.3766], ["Si", 0.5, 0.5, 0.3766], ["Si", 0.6667, 0.8333, 0.3766], ["Si", 0.5, 1.0, 0.3766], ["Si", 0.6667, 0.3333, 0.3766], ["Si", 0.8333, 0.6667, 0.3766], ["Si", 0.8333, 0.1667, 0.3766], ["C", 0.1667, 0.6667, 0.3629], ["C", 0.3333, 0.0, 0.3629], ["C", 0.1667, 0.1667, 0.3629], ["C", 0.3333, 0.5, 0.3629], ["C", 0.5, 0.8333, 0.3629], ["C", 0.5, 0.3333, 0.3629], ["C", 0.6667, 0.6667, 0.3629], ["C", 0.8333, 0.0, 0.3629], ["C", 0.6667, 0.1667, 0.3629], ["C", 0.8333, 0.5, 0.3629], ["C", 0.0, 0.8333, 0.3629], ["C", 0.0, 0.3333, 0.3629], ["H", 0.1667, 0.6667, 0.3397], ["H", 0.3333, 0.0, 0.3397], ["H", 0.1667, 0.1667, 0.3397], ["H", 0.3333, 0.5, 0.3397], ["H", 0.5, 0.8333, 0.3397], ["H", 0.5, 0.3333, 0.3397], ["H", 0.6667, 0.6667, 0.3397], ["H", 0.8333, 0.0, 0.3397], ["H", 0.6667, 0.1667, 0.3397], ["H", 0.8333, 0.5, 0.3397], ["H", 0.0, 0.8333, 0.3397], ["H", 0.0, 0.3333, 0.3397], ["Si", 0.001, 0.5012, 0.0003], ["Si", 0.1668, 0.8372, 0.0005], ["Si", 0.0029, 0.0015, 0.9983], ["Si", 0.1658, 0.3315, 0.998], ["Si", 0.3365, 0.6644, 0.9989], ["Si", 0.336, 0.1669, 0.0004], ["Si", 0.4989, 0.4957, 0.0], ["Si", 0.6656, 0.8304, 0.9999], ["Si", 0.4997, 0.9985, 0.9994], ["Si", 0.6663, 0.3346, 0.0009], ["Si", 0.8312, 0.6665, 0.9981], ["Si", 0.8348, 0.1663, 0.0009], ["C", 0.1689, 0.6679, 0.0124], ["C", 0.3352, 0.0002, 0.014], ["C", 0.1671, 0.1664, 0.0131], ["C", 0.333, 0.4974, 0.0128], ["C", 0.5008, 0.8324, 0.0133], ["C", 0.5012, 0.3327, 0.0142], ["C", 0.6658, 0.6648, 0.0131], ["C", 0.8342, 0.9984, 0.0125], ["C", 0.6668, 0.1668, 0.0132], ["C", 0.8341, 0.5019, 0.0133], ["C", 0.9971, 0.8327, 0.0128], ["C", 0.0013, 0.3342, 0.0136], ["Si", 0.1672, 0.6668, 0.0542], ["Si", 0.3338, 1.0, 0.0547], ["Si", 0.1664, 0.1665, 0.0541], ["Si", 0.3331, 0.4992, 0.0541], ["Si", 0.4999, 0.8329, 0.0544], ["Si", 0.5001, 0.333, 0.0549], ["Si", 0.6665, 0.6663, 0.0543], ["Si", 0.8339, 0.9996, 0.0542], ["Si", 0.6663, 0.1667, 0.0545], ["Si", 0.8335, 0.5008, 0.0545], ["Si", 0.9988, 0.8331, 0.0541], ["Si", 0.0007, 0.3336, 0.0545], ["C", 0.1667, 0.5, 0.0683], ["C", 0.3333, 0.8333, 0.0683], ["C", 0.1667, 1.0, 0.0683], ["C", 0.3333, 0.3333, 0.0683], ["C", 0.5, 0.6667, 0.0683], ["C", 0.5, 0.1667, 0.0683], ["C", 0.6667, 0.5, 0.0683], ["C", 0.8333, 0.8333, 0.0683], ["C", 0.6667, 1.0, 0.0683], ["C", 0.8333, 0.3333, 0.0683], ["C", 0.0, 0.6667, 0.0683], ["C", 0.0, 0.1667, 0.0683], ["Si", 0.1667, 0.5, 0.1094], ["Si", 0.3333, 0.8333, 0.1094], ["Si", 0.1667, 1.0, 0.1094], ["Si", 0.3333, 0.3333, 0.1094], ["Si", 0.5, 0.6667, 0.1094], ["Si", 0.5, 0.1667, 0.1094], ["Si", 0.6667, 0.5, 0.1094], ["Si", 0.8333, 0.8333, 0.1094], ["Si", 0.6667, 1.0, 0.1094], ["Si", 0.8333, 0.3333, 0.1094], ["Si", 0.0, 0.6667, 0.1094], ["Si", 0.0, 0.1667, 0.1094], ["C", 0.1667, 0.6667, 0.1231], ["C", 0.3333, 0.0, 0.1231], ["C", 0.1667, 0.1667, 0.1231], ["C", 0.3333, 0.5, 0.1231], ["C", 0.5, 0.8333, 0.1231], ["C", 0.5, 0.3333, 0.1231], ["C", 0.6667, 0.6667, 0.1231], ["C", 0.8333, 0.0, 0.1231], ["C", 0.6667, 0.1667, 0.1231], ["C", 0.8333, 0.5, 0.1231], ["C", 0.0, 0.8333, 0.1231], ["C", 0.0, 0.3333, 0.1231], ["Si", 0.1667, 0.6667, 0.1641], ["Si", 0.3333, 0.0, 0.1641], ["Si", 0.1667, 0.1667, 0.1641], ["Si", 0.3333, 0.5, 0.1641], ["Si", 0.5, 0.8333, 0.1641], ["Si", 0.5, 0.3333, 0.1641], ["Si", 0.6667, 0.6667, 0.1641], ["Si", 0.8333, 0.0, 0.1641], ["Si", 0.6667, 0.1667, 0.1641], ["Si", 0.8333, 0.5, 0.1641], ["Si", 0.0, 0.8333, 0.1641], ["Si", 0.0, 0.3333, 0.1641], ["C", 1.0, 0.5, 0.1777], ["C", 0.1667, 0.8333, 0.1777], ["C", 0.0, 0.0, 0.1777], ["C", 0.1667, 0.3333, 0.1777], ["C", 0.3333, 0.6667, 0.1777], ["C", 0.3333, 0.1667, 0.1777], ["C", 0.5, 0.5, 0.1777], ["C", 0.6667, 0.8333, 0.1777], ["C", 0.5, 1.0, 0.1777], ["C", 0.6667, 0.3333, 0.1777], ["C", 0.8333, 0.6667, 0.1777], ["C", 0.8333, 0.1667, 0.1777], ["Si", 1.0, 0.5, 0.2188], ["Si", 0.1667, 0.8333, 0.2188], ["Si", 0.0, 0.0, 0.2188], ["Si", 0.1667, 0.3333, 0.2188], ["Si", 0.3333, 0.6667, 0.2188], ["Si", 0.3333, 0.1667, 0.2188], ["Si", 0.5, 0.5, 0.2188], ["Si", 0.6667, 0.8333, 0.2188], ["Si", 0.5, 1.0, 0.2188], ["Si", 0.6667, 0.3333, 0.2188], ["Si", 0.8333, 0.6667, 0.2188], ["Si", 0.8333, 0.1667, 0.2188], ["C", 0.1667, 0.6667, 0.2325], ["C", 0.3333, 0.0, 0.2325], ["C", 0.1667, 0.1667, 0.2325], ["C", 0.3333, 0.5, 0.2325], ["C", 0.5, 0.8333, 0.2325], ["C", 0.5, 0.3333, 0.2325], ["C", 0.6667, 0.6667, 0.2325], ["C", 0.8333, 0.0, 0.2325], ["C", 0.6667, 0.1667, 0.2325], ["C", 0.8333, 0.5, 0.2325], ["C", 0.0, 0.8333, 0.2325], ["C", 0.0, 0.3333, 0.2325], ["H", 0.1667, 0.6667, 0.2558], ["H", 0.3333, 0.0, 0.2558], ["H", 0.1667, 0.1667, 0.2558], ["H", 0.3333, 0.5, 0.2558], ["H", 0.5, 0.8333, 0.2558], ["H", 0.5, 0.3333, 0.2558], ["H", 0.6667, 0.6667, 0.2558], ["H", 0.8333, 0.0, 0.2558], ["H", 0.6667, 0.1667, 0.2558], ["H", 0.8333, 0.5, 0.2558], ["H", 0.0, 0.8333, 0.2558], ["H", 0.0, 0.3333, 0.2558], ["O", 0.8288, 0.1634, 0.6302], ["O", 0.6815, 0.4338, 0.9049], ["O", 0.3747, 0.3079, 0.7615], ["O", 0.9856, 0.4795, 0.6316], ["O", 0.0175, 0.3016, 0.8135], ["O", 0.1745, 0.5707, 0.8481], ["Nd", 0.4954, 0.3268, 0.6693], ["Ga", 0.7102, 0.2948, 0.8882], ["O", 0.4231, 0.5464, 0.7998], ["O", 0.9333, 0.9903, 0.8002], ["O", 0.7562, 0.2837, 0.7798], ["O", 0.8144, 0.6608, 0.9618], ["Ga", 0.0439, 0.8336, 0.8947], ["O", 0.5536, 0.5574, 0.6852], ["O", 0.3446, 0.6632, 0.9633], ["O", 0.6372, 0.7603, 0.8558], ["O", 0.6068, 0.6174, 0.9158], ["Ga", 0.5459, 0.8877, 0.9403], ["O", 0.5474, 0.1606, 0.8696], ["Nd", 0.6756, 0.7035, 0.7268], ["Nd", 0.6362, 0.5503, 0.8641], ["O", 0.0428, 0.6622, 0.8898], ["O", 0.3391, 0.6687, 0.6325], ["Ga", 0.7402, 0.7999, 0.928], ["Nd", 0.3104, 0.1451, 0.8731], ["Ga", 0.8898, 0.2225, 0.8438], ["O", 0.2186, 0.9408, 0.9129], ["Nd", 0.8776, 0.9107, 0.8456], ["O", 0.645, 0.8177, 0.6309], ["O", 0.9173, 0.8352, 0.7307], ["Ga", 0.6747, 0.6877, 0.6552], ["O", 0.0118, 0.0075, 0.9619], ["O", 0.1468, 0.8934, 0.7901], ["O", 0.2593, 0.8683, 0.7294], ["O", 0.575, 0.8199, 0.755], ["O", 0.3372, 0.5466, 0.7381], ["O", 0.3289, 0.1636, 0.6324], ["O", 0.5286, 0.1842, 0.7036], ["O", 0.8675, 0.6706, 0.8329], ["Nd", 0.9619, 0.0422, 0.702], ["Nd", 0.8782, 0.1485, 0.777], ["Ga", 0.2792, 0.8701, 0.7696], ["O", 0.1524, 0.9905, 0.6871], ["O", 0.6774, 0.3486, 0.9641], ["Nd", 0.244, 0.4027, 0.8335], ["O", 0.8991, 0.8667, 0.9038], ["Ga", 0.8375, 0.503, 0.6473], ["O", 0.8256, 0.2708, 0.9137], ["O", 0.1059, 0.1264, 0.752], ["O", 0.7183, 0.0726, 0.8293], ["O", 0.5007, 0.4804, 0.9644], ["Ga", 0.9893, 0.3037, 0.6467], ["Nd", 0.9677, 0.1517, 0.9217], ["O", 0.8211, 0.6581, 0.6319], ["Nd", 0.5367, 0.9004, 0.8677], ["Ga", 0.2321, 0.3341, 0.7419], ["O", 0.1336, 0.5732, 0.7038], ["Ga", 0.1244, 0.0596, 0.7918], ["O", 0.7885, 0.0981, 0.7261], ["O", 0.4132, 0.7992, 0.9104], ["O", 0.383, 0.9199, 0.8342], ["O", 0.5017, 0.9946, 0.9639], ["O", 0.1612, 0.3295, 0.9627], ["Nd", 0.1406, 0.7628, 0.8345], ["O", 0.1673, 0.3504, 0.6317], ["Ga", 0.833, 0.3328, 0.9502], ["O", 0.827, 0.5045, 0.6859], ["Nd", 0.5567, 0.1497, 0.8122], ["O", 0.1645, 0.8514, 0.9654], ["Nd", 0.5395, 0.9726, 0.7221], ["O", 0.3444, 0.1695, 0.9653], ["O", 0.2569, 0.6871, 0.777], ["O", 0.1323, 0.455, 0.9083], ["Nd", 0.2977, 0.5256, 0.6816], ["O", 0.9679, 0.148, 0.8691], ["Ga", 0.1497, 0.5613, 0.7443], ["O", 0.6705, 0.3453, 0.632], ["O", 0.1022, 0.9285, 0.8591], ["O", 0.0649, 0.3572, 0.7486], ["O", 0.9935, 0.4998, 0.9639], ["O", 0.1602, 0.8365, 0.6321], ["Nd", 0.0339, 0.7398, 0.7067], ["O", 0.4996, 0.9953, 0.6313], ["Ga", 0.1636, 0.9968, 0.6478], ["Nd", 0.8695, 0.3498, 0.7174], ["O", 0.0102, 0.0074, 0.6319], ["O", 0.6582, 0.8253, 0.9636], ["O", 0.4529, 0.0401, 0.7669], ["O", 0.7923, 0.8268, 0.6815], ["O", 0.2055, 0.1847, 0.9147], ["Ga", 0.0453, 0.4943, 0.8785], ["O", 0.2456, 0.1822, 0.8207], ["O", 0.5167, 0.5106, 0.6317], ["O", 0.5892, 0.3909, 0.8166], ["O", 0.8642, 0.372, 0.8598], ["O", 0.8383, 0.1744, 0.9652], ["Nd", 0.1909, 0.7014, 0.9335], ["O", 0.2818, 0.3015, 0.7026], ["O", 0.7067, 0.9514, 0.9144], ["O", 0.4747, 0.7944, 0.6862], ["O", 0.6666, 0.5538, 0.7636], ["Ga", 0.6611, 0.5038, 0.9418], ["Nd", 0.8273, 0.5253, 0.7906], ["Ga", 0.4221, 0.6662, 0.7716], ["O", 0.9749, 0.5694, 0.748], ["Ga", 0.4917, 0.8397, 0.6483], ["O", 0.386, 0.3953, 0.8717], ["Nd", 0.3325, 0.4442, 0.9261], ["Ga", 0.5065, 0.4379, 0.7864], ["O", 0.9977, 0.2858, 0.6847], ["Nd", 0.3196, 0.1165, 0.7294], ["Ga", 0.1921, 0.0393, 0.9442]]}, "definitions": "The barrier for holes is the channel's valence edge less the insulator's, and that for electrons is the insulator's conduction edge less the channel's. By our own rule, the glass's valence edge passes over one filled level for every 20 anions, which in oxides usually puts it 0.2 to 0.7 eV under the highest, and with nitrogen can put it further. Its conduction edge passes over up to as many empty levels that are spread over fewer than ten atoms.", "run_times": ["r²SCAN and HSE06 on the channel's crystal in our DFT code (8 atoms): 8 s on 16 vCPUs (Intel Xeon).", "melt, quench and vibrations of the glass with PET-MAD, 6 runs (105 atoms): 993 to 2,172 s each on 4 vCPUs (AMD EPYC, Intel Xeon).", "r²SCAN relaxation of the glass in our DFT code, 6 runs (105 atoms): 308 to 794 s each on 16 vCPUs (AMD EPYC, Intel Xeon).", "levels of the glass in our DFT code, once with HSE06 and twice with dielectric-dependent PBE0, 6 runs (105 atoms): 303 to 572 s each on 16 vCPUs (AMD EPYC, Intel Xeon).", "melt and quench of the insulator on the channel with PET-MAD, 10 runs (280 atoms): 1,232 to 1,582 s each on 16 vCPUs (AMD EPYC).", "r²SCAN relaxation of the stack in our DFT code, 10 runs (376 atoms): 237 to 1,007 s each on 16 vCPUs (Intel Xeon)."]}